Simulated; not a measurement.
{"formula": "HoPO4", "space_group": "I4_1/amd", "property": "the optical frequencies, with the atoms that move in each", "method": {"name": "lattice dynamics at Γ, starting from the crystal as relaxed in revPBE", "program": "our DFT code", "run_in": "revPBE", "as_run": ["Our DFT code calculated the vibrations at Γ by perturbation theory in revPBE, for the relaxed crystal."], "in_general": "The harmonic frequencies at the zone centre of the primitive cell are calculated in the ground state's own method and magnetic order, for a metal or an insulator. They leave out the longitudinal shift, anharmonicity and the rest of the zone, so they can't show that a crystal is stable. Against 15 or more crystals' measurements, r²SCAN's and HSE06's highest frequency was typically 2 or 3% off, more if soft. Our DFT code gives the force constants, or VASP the forces on displaced atoms, from which our own scripts take them. The scripts impose the crystal's symmetry and the acoustic sum rule, and find the modes.", "caveats": ["Our PAW files hold the 4f electrons of Ho in the core, as those of a trivalent ion, so its 4f moments and levels are left out unless a method treats that shell by name."]}, "notes": ["Our DFT code calculated the vibrations at Γ by perturbation theory in revPBE, for the relaxed crystal."], "structure": {"origin_choice": 2, "cell": {"a": 7.012, "c": 6.056}, "sites": [["Ho", "4a", 0, 0.75, 0.125], ["P", "4b", 0, 0.25, 0.375], ["O", "16h", 0, 0.0763, 0.2135]], "relaxed_in": "revPBE", "starting_structure": "a measured one from the Crystallography Open Database"}, "values": {"lowest_optical_vibration_at_Γ_in_cm⁻¹": 124, "highest_vibration_at_Γ_without_the_longitudinal_shift_in_cm⁻¹": 999}, "notes_on_the_results": {"notes": ["Optical vibrations at Γ in cm⁻¹, each with the element that has the largest share of its kinetic energy: 124 (×2, 87% Ho), 127 (100% O), 130 (95% Ho), 173 (×2, 46% O), 178 (×2, 78% O), 223 (100% O), 246 (55% O), 265 (×2, 76% O), 288 (68% O), 311 (100% O), 315 (×2, 98% O), 395 (100% O), 463 (100% O), 490 (×2, 74% O), 529 (100% O), 545 (×2, 80% O), 596 (67% O), 618 (71% O), 922 (100% O), 930 (×2, 57% O), 936 (100% O), 961 (×2, 58% O), 998 (54% O), 999 (59% O). In a polar crystal these are the transverse frequencies.", "Each element's frequency in cm⁻¹, if one of its atoms moved in every primitive cell, all in step, with the other atoms held, as a root mean square over sites and directions: Ho 138, P 698 and O 560. The root mean square of all the frequencies at Γ, with the three acoustic ones as zero, is 542 cm⁻¹."]}, "run_times": {"this_calculation": ["Our DFT code, revPBE DFPT Γ-point phonons with their ground state (12 atoms, 4×4×4 k-mesh): 82 s on 4 vCPUs (Intel Xeon)."]}}